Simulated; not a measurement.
{"formula": "ScHf2Ga2", "space_group": "P4/mbm", "property": "magnetic moments under pressure", "method": {"name": "r²SCAN, from cells of slightly less and more volume with the shape and atoms relaxed, at 0 K", "program": "dft", "known_error": "In our tests of r²SCAN on three strongly magnetic metals, the net moment's fall with pressure was within 12% of the measured one in two of them, but three times too small in YFe₂, and in 29 crystals whose d ln m/d ln V was 1 or more, another meta-GGA found no magnetic order in half, and typically differed by a factor of two in the rest."}, "notes": ["The values leave out spin–orbit coupling."], "caution": "The crystal's structure or ground state is in some doubt; see the notes after the results.", "values": {"log_moment_slope_with_log_volume": 0.81, "hydrostatic_bulk_modulus_GPa": 115}, "structure": {"cell": {"a": 7.188, "c": 3.76}, "sites": [["Sc", "2a", 0, 0, 0], ["Hf", "4h", 0.1752, 0.6752, 0.5], ["Ga", "4g", 0.3762, 0.8762, 0]], "relaxed_in": "r²SCAN", "starting_structure": "a calculated one from the Alexandria database"}, "ground_state": {"method": "r²SCAN", "program": "dft", "energy_above_hull_meV_per_atom": 55, "magnetic_order": "ferromagnetic"}, "notes_on_the_results": {"notes": ["With 2% less and more volume (steps of 0.02 in ln V), and the shape and atoms relaxed, in the same magnetic order, the pressure changes by +2.38 and −2.20 GPa, which is a bulk modulus of 115 GPa. Each 1% of volume changes a by 0.32% and c by 0.37%.", "The integral of the spin density's size, which is 0.24 μB per atom, changes by −1.72% when squeezed and by +1.54% when stretched, so d ln m/d ln V is 0.81. The net moment changes by −0.017 and +0.015 μB per formula unit.", "The remaining notes are on the crystal's structure and ground state.", "DFT often gives a metal weak moments that the real one lacks, so this one's may not be real."]}, "run_times": {"this_property": ["r²SCAN relaxation in a fixed cell, 7 runs (10 atoms, 448 k-points, spin-polarised): from 26 s to 41 s (both of those: 2 steps) on 16 vCPUs (Intel Xeon), summing to 3.9 min."]}}